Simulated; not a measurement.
{"formula": "Sr3Sc4O9", "space_group": "R3", "property": "surface energy and band edges", "of": {"face": "(0 2 -2 7)", "terminations": ["ScO2 (out of Sr2Sc3O5), with SrScO (out of SrScO2) at 0.24 Å and O at 0.55 Å beneath it as cut", "O (out of SrScO2), with Sr2Sc2O3 (out of Sr2Sc3O5) at 0.28 Å and O at 0.59 Å beneath it as cut"]}, "method": {"name": "r²SCAN on a slab", "program": "dft"}, "notes": ["Those differ slightly, which adds to the error of any difference between the runs, and can by itself fail a check.", "The cut isn't flat, but goes round some atoms.", "The slab's two sides differ, so its energy and stress are their means, and any pair of numbers is in the order of the terminations.", "The slab is bare and stoichiometric. A learned potential (PET-OMat) chose its cut.", "The remaining notes are on the crystal's structure and ground state.", "The gap in r²SCAN is typically 20 to 30% too narrow, by our tests."], "caution": "Some of these results are doubtful; see the notes after them.", "structure": {"cell": {"a": 5.671, "c": 23.6}, "sites": [["Sr", "3a", 0, 0, 0], ["Sr", "3a", 0, 0, 0.1686], ["Sr", "3a", 0, 0, 0.5774], ["Sc", "3a", 0, 0, 0.3029], ["Sc", "3a", 0, 0, 0.4276], ["Sc", "3a", 0, 0, 0.7415], ["Sc", "3a", 0, 0, 0.8669], ["O", "9b", 0.0127, 0.5733, 0.0294], ["O", "9b", 0.1068, 0.3347, 0.9182], ["O", "9b", 0.1151, 0.7735, 0.4763]], "relaxed_in": "r²SCAN", "starting_structure": "a calculated one from the Alexandria database", "slab": {"atoms": 144, "thickness_A": 17.9, "surface_cell": {"a": 5.67, "b": 19.67, "gamma": 81.7}}}, "values": {"mean_surface_energy_J_per_m2": null, "ionisation_energy_eV": null, "electron_affinity_eV": null}, "ground_state": {"method": "r²SCAN", "program": "dft", "energy_above_hull_meV_per_atom": 39, "magnetic_order": "none"}, "notes_on_the_results": {"notes": ["As cut, the slab has an electric field inside, from a polar cut or from charge that passes between its sides, and it wasn't relaxed. Another termination of this face needn't have one. Such a field tilts a slab's levels, and makes its energy depend on its thickness. So its figures are unreliable, and none is given as a value.", "The cut breaks 10.0 Sr–O (2.50 to 2.93 Å) and 8.2 Sc–O (2.05 to 2.07 Å) bonds per nm², besides 10.0 Sr–O (3.18 to 3.30 Å) contacts, for the two new faces together."], "on_the_method": {"known_error": "None applies, since it gives no value."}}, "run_times": {"this_property": ["The learned potential PET-OMat, first guess at the structure, which DFT may not use (16 atoms): 7 s on 4 vCPUs (Intel Xeon).", "The learned potential PET-OMat, screening and relaxations of candidate slabs, 6 runs (at most 128 atoms): from 2.1 min (1 face) to 7.5 min (14 faces) on 16 vCPUs, summing to 22 min.", "r²SCAN single point, 22 runs: from 14 s (32 atoms, 32 k-points) to 12 min (144 atoms, 30 k-points, cell with vacuum) on 16 vCPUs (AMD EPYC), summing to 53 min.", "r²SCAN single point, 6 runs (16 atoms): from 12 s (4×4×4 k-mesh) to 25 s (64 k-points) on 4 vCPUs, summing to 2.1 min.", "r²SCAN single point (192 atoms, 25 k-points, cell with vacuum): 9.1 min on 32 vCPUs (AMD EPYC).", "r²SCAN single point, 2 runs (48 atoms, cell with vacuum): 28 s (16 k-points) and 97 s (100 k-points) on 16 vCPUs (AMD EPYC).", "r²SCAN relaxation in a fixed cell, 4 runs (6 k-points, cell with vacuum): from 49 s (48 atoms, 7 steps) to 78 s (80 atoms, 8 steps) on 16 vCPUs (AMD EPYC), summing to 4.2 min.", "r²SCAN single point with band energies, 2 runs (80 atoms, 8 k-points, bands at 22 k-points, cell with vacuum): 2.0 to 2.5 min each on 16 vCPUs (AMD EPYC).", "r²SCAN single point with band energies, 2 runs (16 atoms, bands at 1 k-point): 7 s (25 k-points) and 9 s (32 k-points) on 4 vCPUs (AMD EPYC).", "HSE06 single point with band energies (16 atoms, 25 k-points, bands at 4 k-points): 15 s on 16 vCPUs (AMD EPYC).", "HSE06 single point (48 atoms, 6 k-points, cell with vacuum): 13 min on 16 vCPUs (AMD EPYC).", "Together these used 31 vCPU-hours.", "These runs were for 10 cuts of its faces together."]}}